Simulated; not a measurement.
{"material": "amorphous W₅₆N₃₉Zr₅", "nominal_atomic_percent": {"N": 39.0, "W": 56.0, "Zr": 5.0}, "how_its_cells_were_made": "The learned potential PET-MAD-S 1.6 cooled 6 melts of about 100 atoms (starting temperature 4100 to 4500 K) at 90 to 98 K/ps, with its pressure corrected to DFT's, to 45% of their starting temperature, and then to 300 K in a few ps. VASP, in r²SCAN at one k-point, without spin, then relaxed each glass's atoms and volume at 0 K. Springs keep nitrogen atoms from pairing while a cell is hot, so a real melt might lose that nitrogen as gas. So fast a quench leaves more disorder than a real glass has, and the composition may really crystallise or unmix.", "cell": "Number 2 of 6. One cell's values scatter about the glass's.", "atoms_in_the_cell": {"N": 40, "W": 57, "Zr": 5}, "structure": {"method": "A learned potential's quench, relaxed in r²SCAN by VASP.", "cubic_cell_side_angstrom": 10.993, "positions_angstrom": {"N": [[2.87, 8.83, 0.69], [0.67, 2.26, 4.92], [0.35, 10.7, 1.23], [5.09, 7.19, 6.7], [10.0, 4.46, 6.0], [7.7, 3.89, 0.61], [8.19, 0.95, 1.32], [7.88, 2.8, 6.7], [7.76, 3.78, 4.2], [10.2, 10.12, 3.56], [4.83, 3.57, 6.57], [4.5, 0.55, 2.21], [1.82, 2.09, 2.22], [3.37, 2.87, 9.99], [5.89, 10.99, 8.06], [10.2, 8.15, 7.89], [5.99, 5.9, 9.07], [1.26, 3.72, 8.09], [1.44, 6.25, 9.42], [9.87, 4.95, 9.11], [8.86, 6.83, 10.92], [3.04, 1.49, 7.37], [7.07, 0.62, 4.88], [7.21, 7.13, 2.08], [4.46, 1.39, 4.95], [8.89, 5.71, 3.1], [7.59, 9.04, 9.42], [8.91, 6.83, 5.81], [8.45, 10.93, 7.85], [5.01, 4.0, 3.63], [0.36, 0.91, 8.48], [6.07, 9.02, 4.91], [5.67, 9.11, 0.8], [2.48, 0.42, 10.98], [8.67, 1.98, 9.6], [10.98, 3.31, 0.38], [4.65, 8.76, 9.06], [4.24, 5.49, 0.38], [6.26, 3.13, 9.1], [3.95, 9.3, 3.51]], "W": [[5.7, 3.87, 1.58], [4.17, 1.39, 0.36], [3.64, 4.49, 5.2], [6.84, 5.58, 3.48], [9.43, 7.18, 1.9], [0.71, 8.26, 6.29], [10.35, 6.01, 4.54], [5.62, 5.31, 7.1], [4.33, 0.01, 6.65], [2.07, 6.5, 4.81], [8.02, 2.9, 2.41], [9.73, 8.47, 9.9], [10.15, 4.42, 1.94], [0.77, 8.63, 0.83], [3.53, 8.37, 7.21], [9.85, 2.92, 4.38], [6.41, 10.95, 1.55], [1.79, 10.79, 7.49], [6.89, 2.12, 10.85], [9.43, 9.98, 1.45], [8.0, 4.84, 5.98], [5.87, 10.31, 10.03], [4.88, 4.32, 9.78], [7.22, 1.61, 8.2], [9.23, 8.8, 4.9], [8.69, 1.02, 6.06], [1.08, 6.16, 2.15], [0.56, 10.86, 10.18], [3.11, 9.71, 9.92], [0.97, 4.18, 6.09], [3.19, 3.5, 7.83], [10.02, 6.15, 7.44], [10.85, 6.14, 10.59], [2.46, 1.63, 5.39], [10.97, 1.71, 1.65], [0.46, 8.53, 3.53], [3.01, 7.95, 2.47], [2.71, 6.83, 10.93], [1.23, 8.25, 8.91], [0.11, 0.2, 5.03], [5.2, 10.69, 4.09], [7.24, 8.72, 3.3], [8.63, 0.43, 3.49], [7.48, 8.39, 0.4], [2.65, 9.54, 5.04], [7.04, 7.5, 5.98], [4.71, 7.41, 4.52], [2.06, 5.9, 7.58], [4.71, 1.59, 8.85], [10.26, 10.18, 7.62], [3.66, 5.33, 2.65], [3.78, 2.39, 3.02], [8.5, 10.94, 10.07], [6.92, 10.2, 6.44], [1.38, 3.75, 3.47], [6.25, 7.79, 8.6], [5.28, 6.92, 1.43]], "Zr": [[6.19, 2.64, 5.23], [10.64, 2.8, 9.35], [2.2, 3.69, 0.6], [2.36, 10.84, 2.24], [7.91, 5.16, 9.93]]}}, "density": {"method": "The volume that VASP's r²SCAN gave after the learned potential's quench.", "known_error": "Against 31 measured amorphous metals it was 3% high on average, and its root-mean-square error in a change was 9%.", "g_per_cm3": 14.4}, "resistivity": {"method": "Calculated by the Kubo–Greenwood formula, in r²SCAN without spin, by our plane-wave PAW DFT code, at 500 eV on a shifted 3×3×3 mesh. The formula's delta function is broadened to a half-width of 0.1 eV at 1/e of its height. The conductivity is averaged over the axes. The structure is VASP's relaxed one, with no thermal motion, so the temperature enters only by the Fermi function. Spin–orbit coupling, localisation beyond the cell, and a real sample's impurities, voids and surfaces are left out.", "known_error": "It narrowly missed our bar on 93 measured amorphous metals with under 40% of Mn, Fe and Co. It was about 10% low on average, and the root-mean-square error of the logarithm was 26% (32% among films), against 53% for one constant. By a split made afterwards, the 71 that are based on transition metals give 21% against 28%, with 83% of clearly different pairs in the right order, where our bar is 85%. All ten that measure over 300 µΩ cm came out at 0.4 to 0.7 of that. Only one of the 93 held nitrogen, and none was a boride or phosphide of an early transition metal.", "at_300_k_microohm_cm": 225.0, "at_other_broadenings_microohm_cm": {"0.05 eV": 260.0, "0.2 eV": 226.0, "0.4 eV": 217.0}, "notes_on_the_results": {"cautions": ["The ten checked alloys that were calculated at over 200 µΩ cm came out at 0.5 to 1.4 of their measured values, and mostly too low."]}}, "density_of_states": {"method": "Our sums over the same levels, in r²SCAN without spin, by our plane-wave PAW DFT code, each broadened by exp(−x²/s²) with s = 0.15 eV, and counting both spins.", "known_error": "It wasn't checked against measurements. A measured Sommerfeld coefficient is larger than the bare one, by the electrons' coupling to vibrations and spins.", "at_the_fermi_level_per_ev_and_atom": 0.4}, "run_times": ["r²SCAN ground state and Kubo–Greenwood sums in our DFT code (102 atoms): 196 s on 16 vCPUs (AMD EPYC)."]}